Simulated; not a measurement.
{"formula": "Ba2Ag3ZnGa4", "space_group": "P-4m2", "property": "optical response and colour of a metal", "method": {"name": "r²SCAN", "program": "dft", "known_error": "In our tests on 21 metals, its reflectance near 633 nm missed the measured one by 4 percentage points in the median, but by 19 to 28 in copper, TiN and AuAl₂, and in an earlier test by 38 in VN."}, "notes": ["The spectrum is that of independent particles, without local fields or spin–orbit coupling. The free electrons' damping isn't calculated, but taken as 0.1 eV. The transitions between bands are smeared by 0.1 eV, and their lifetimes, which would smooth peaks and dips, are left out.", "A reflectance is a flat surface's at normal incidence, and the colour is that of its mirror reflection in daylight. They and ε are means over polarisations. The film is free-standing and has that mean ε, and the sunlight is AM1.5G. The sphere is far smaller than the wavelength, and a value for a range is a mean over photon energy.", "r²SCAN puts the filled d bands of Ag too high, so any transitions from them begin too low, in a true metal by some tenths of an eV.", "The lowest plasmon is taken as the first energy at which ε₁ rises through zero with an ε₂ under 2, or under 5 if that zero is sharp. The strongest peak of energy loss can lie far higher. Over 8 eV ε₁ often grazes zero, so the plasmon can be many eV wide, and another zero could have counted. Its energy hasn't been tested against measurement."], "structure": {"cell": {"a": 4.62, "c": 10.847}, "sites": [["Ba", "2g", 0, 0.5, 0.2493], ["Ag", "1a", 0, 0, 0], ["Ag", "2g", 0, 0.5, 0.6283], ["Zn", "1b", 0.5, 0.5, 0], ["Ga", "1c", 0.5, 0.5, 0.5], ["Ga", "1d", 0, 0, 0.5], ["Ga", "2g", 0, 0.5, 0.8799]], "relaxed_in": "r²SCAN", "starting_structure": "a calculated one from the Alexandria database"}, "values": {"unscreened_plasma_energy_of_free_electrons_eV": 4.38, "least_unscreened_plasma_energy_over_polarisations_eV": 3.06, "polarisation_of_plasmon_and_onset": "across c", "lowest_plasmon_eV": 10.8, "interband_onset_eV": null, "reflectance_percent": {"450 nm": 55, "550 nm": 67, "633 nm": 65, "650 nm": 66}, "permittivity_at_633_nm": {"ε1": -10, "ε2": 16}, "interband_ε2": {"0.5 eV": 68, "0.75 eV": 35, "1 eV": 35, "1.25 eV": 30, "1.5 eV": 27, "2 eV": 15, "3 eV": 6.0, "5 eV": 4.8}, "plasmonic_quality_−ε1/ε2_at_633_nm": 0.63, "colour_CIELAB": {"L*": 85, "a*": -4, "b*": 9, "C*": 10}, "sunlight_absorbed_by_an_opaque_piece_percent": 34, "daylight_through_a_10_nm_film_percent": 31, "width_of_hyperbolic_range_eV": 0.0, "absorption_of_a_small_sphere_in_water_um2_per_um3": {"400 to 700 nm": 26, "700 to 1350 nm": 4.7}, "mean_interband_ε2_from_800_to_2500_nm": 36}, "ground_state": {"method": "r²SCAN", "program": "dft", "energy_above_hull_meV_per_atom": 63, "magnetic_order": "none"}, "notes_on_the_results": {"notes": ["The free electrons' plasma energy is 4.38 eV (4.9 across c and 3.1 along c). The plasmon is given for light polarised across c, where the crystal conducts best. With the transitions between bands, the lowest plasmon lies at 10.80 eV, where that polarisation's ε₁ rises through zero and ε₂, with the free electrons' part, is 0.92.", "Up to 8 eV, the mean ε₂ of the transitions between bands has a local peak of 7.4 at 3.8 eV. For light polarised across c, the ε₂ of the transitions between bands is already over 1 at 0.3 eV, the lowest energy that is looked at, so no onset is given. A clear window, in which it stays under 1 just above the plasmon, is looked for only where the plasmon lies under 5 eV.", "At 633 nm, depending on the polarisation, it reflects 66% across c and 64% along c, a contrast of 2 points.", "The absorption of a small sphere of it in water has no strong, clear peak between 0.5 and 5 eV, but rises to 92 μm² per μm³ by 5 eV. The sphere's plasmon needs ε₁ near −3.5 and a small ε₂.", "From 2.92 eV to 3.93 eV, ε₁ is negative for one polarisation and positive for another. But to count as hyperbolic it has to be larger in size than ε₂ in both, and no such range is 0.05 eV wide. Within that stretch it comes nearest at 3.36 eV, where ε is −2.9 + 6.3i across c and 2.3 + 7.1i along c."]}, "run_times": {"this_property": ["r²SCAN single point with independent-particle optics (10 atoms, 256 k-points, 128-point k-mesh for the optics, 149 bands, k·p interpolation between the k-points): 2.5 min on 4 vCPUs (AMD EPYC)."]}}